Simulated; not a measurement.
{"formula": "SrLa3Pt8", "space_group": "R3m", "property": "plasma frequency and Fermi velocity", "method": {"name": "r²SCAN", "program": "The DFT code and BoltzTraP2 26.3.1", "known_error": "In our tests on 28 metals, its plasma frequencies missed the measured ones by 13% in the median and were mostly too high, most of all in the magnets Fe and FeSn, at 1.7 and 2.6 times the measured."}, "notes": ["BoltzTraP2 interpolated the bands from 266 irreducible k-points. The sums over the Fermi surface are at 300 K, without spin–orbit coupling. The plasma frequency is Drude's, unscreened. All electrons are taken to have one mean free path λ, which isn't calculated. Correlations that make electrons heavier are left out."], "structure": {"cell": {"a": 5.53, "c": 27.086}, "sites": [["Sr", "3a", 0, 0, 0], ["La", "3a", 0, 0, 0.124], ["La", "3a", 0, 0, 0.5017], ["La", "3a", 0, 0, 0.6277], ["Pt", "3a", 0, 0, 0.3134], ["Pt", "3a", 0, 0, 0.8132], ["Pt", "9b", 0.1659, 0.8341, 0.3971], ["Pt", "9b", 0.1672, 0.8328, 0.896]], "relaxed_in": "r²SCAN", "starting_structure": "a calculated one from the Alexandria database"}, "values": {"plasma_frequency_eV": 3.43, "rms_fermi_velocity_1e5_m_per_s": 4.15, "resistivity_times_mean_free_path_1e-16_ohm_m2": 18.1, "lowest_plasma_frequency_eV": 3.38, "highest_plasma_frequency_eV": 3.52, "resistivity_times_mean_free_path_along_best_axis_1e-16_ohm_m2": 17.2, "resistivity_times_mean_free_path_along_worst_axis_1e-16_ohm_m2": 18.5}, "ground_state": {"method": "r²SCAN", "program": "dft", "energy_above_hull_meV_per_atom": 2, "magnetic_order": "none"}, "notes_on_the_results": {"notes": ["The plasma frequency is 3.38 eV in the ab plane and 3.52 along c, with a root mean square of 3.43. On their own k-mesh, these sums have 0.52 states per eV and atom at the Fermi level.", "The resistivity times λ is 18.5 × 10⁻¹⁶ Ω m² in the ab plane and 17.2 along c, with a harmonic mean of 18.1."]}, "run_times": {"this_property": ["r²SCAN single point with band energies (12 atoms, 196 k-points, bands at 42 k-points): 37 s on 4 vCPUs (AMD EPYC).", "r²SCAN single point with band energies, 4 runs (12 atoms, 196 k-points): from 18 s (bands at 98 k-points) to 53 s (bands at 320 k-points) on 16 vCPUs (AMD EPYC), summing to 2.5 min.", "BoltzTraP2, band interpolation and Boltzmann transport, 3 runs (12 atoms, 9 bands): from 4 s (42 irreducible k-points) to 5 s (266 irreducible k-points) on 4 vCPUs (AMD EPYC), summing to 13 s.", "Together these used 44 vCPU-minutes."]}}